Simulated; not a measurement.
{"property": "binding of a point defect to a dislocation", "host": "Si", "host_structure": "diamond-cubic", "dislocation": "Frank partial of interstitial type", "burgers_vector": "1/3⟨111⟩, 3.14 Å long", "line": "⟨110⟩", "fault_plane": "{111}", "form": "5/7 ring, with every atom fourfold (rings as seen along the line)", "defect": "interstitial Au", "series": ["Interstitials at the Frank partial of interstitial type in Si, by defect", "Interstitial Au at the dislocations of Si, by dislocation", "Interstitial Au at the Frank partial of interstitial type in diamond-cubic elements, by host"], "definition": "The defect's energy in the perfect crystal less that at its best place found at the core, each over the same cell without it, so that a positive value means attraction. The defect is defined by the atoms added and removed, and may take any shape. The main value has the Fermi level at the middle of each method's own gap, and on each side the charge that HSE06 makes stable there, among those found. The cores' own bands keep their filling.", "cell": "A periodic cell of 624 atoms, 15.4 Å long along the line, has two straight dislocations of opposite sign, joined by a ribbon of extrinsic stacking fault. Each lies 19 Å from the nearest other, and the cell was strained to cancel its mean stress, except along the line. One dislocation takes the defect.", "method": "Plane-wave PAW DFT in our DFT code, at 0 K, with no vibrations or spin–orbit coupling. Every run has a cutoff of 330 eV (the middle of its fade, and below the program's default for many elements) and Gaussian smearing of 0.01 eV. r²SCAN relaxed the structures, at its own lattice. The values in HSE06 and a dielectric-dependent r²SCAN hybrid (8.5% exact exchange, which is 1/ε∞ in r²SCAN) are single points on those. Each supercell's energy follows our DFT code's search for lower electronic states, magnetic ones included. The reference is a perfect supercell of 576 atoms with the same length along the line. Forces are under 0.02 eV/Å, at the k-point (¼, ¼, ¼). Charged cells have Kumagai and Oba's correction, with r²SCAN's static permittivity (a mean of 11.7), and the two cells are aligned by the potential at the atoms farthest from the cores. A charge counts only where our own test finds its carriers bound to the defect, and not spread through the cell or along a core. A carrier that only a hybrid's own relaxation would trap is missed.", "search": "At the core the learned potential PET-MAD made 96 relaxations, from unlike hollows and other places and from random leaps. At each charge of the main search another learned potential relaxed 76 starts. In 104 more in all, the interstitial had changed places with a near atom. DFT relaxed 14 structures: the lowest of those, and at other charges its own lowest. The perfect crystal was searched likewise, with 14 in DFT.", "known_errors": "This kind of calculation missed its small check against measurements. In Si, r²SCAN binds neutral O 44% and neutral B 90% more strongly than measured, and neutral Au 53% more weakly, though measurements average over sites. A weaker check of sites, mostly against images of nitride alloys, passed with 9 of 10: in eight cases in GaN, AlN and diamond (four from one experiment) r²SCAN puts the solute on the observed side of the core, as its size alone would, and in GaN it picks the dislocation that gathers more Al, but not the one that gathers more Mg. Binding energies in other hosts, and the charge levels, are unchecked. In 15 repeats, a cell with 1.8 times the atoms changed r²SCAN's binding by 0.025 eV (3%) on average, and by up to 0.08 eV (20%) for a charged dopant in GaAs. In 5, a longer line changed it by 0.016 eV (1%) on average. In 29 random cases, two searches from different seeds, one twice as wide and neither with exchanges of atoms, gave main values within 0.05 eV in 25. For a vacancy and an interstitial in SiC they differed by 0.6 and 0.7 eV (19 and 66%). In 6 cases the energy at some charge differed by over 0.1 eV, so the other charges and the levels are less sure. On 67 bindings in 14 semiconductors, r²SCAN in VASP differed by 0.024 eV (2%) on average, and at most by 0.18 eV (43%), for Cu in InP. That leaves out five in which VASP ended in another spin state, and those in which it gave no value. In 58 tests of r²SCAN, PBEsol and RPBE on small cells, these settings gave forces within 0.5% of those at 600 eV with the default cores.", "charge": {"at_the_core": 1, "in_the_perfect_crystal": 1}, "binding_energy_eV": {"r²SCAN": 2.05, "HSE06": 1.98, "dielectric-dependent r²SCAN hybrid": 2.02}, "agreement": "All find attraction. They span 0.07 eV, or 3% of their mean size.", "by_charge": {"+1": {"r²SCAN at the core": "5 Si at 2.39–2.71 Å, 0.0 μB", "r²SCAN in the perfect crystal": "6 Si at 2.45 Å, 0.0 μB", "binding_eV": {"r²SCAN": 2.05, "HSE06": 1.98}}, "0": {"r²SCAN at the core": "5 Si at 2.42–2.83 Å, 1.0 μB", "r²SCAN in the perfect crystal": "10 Si at 2.49–2.81 Å, 1.0 μB", "binding_eV": {"r²SCAN": 2.38, "HSE06": 2.38}}, "−1": {"r²SCAN at the core": "5 Si at 2.42–2.91 Å, 0.0 μB, but not stable while the clean core is neutral, so the core itself may hold these carriers", "r²SCAN in the perfect crystal": "5 Si at 2.29–2.59 Å, 0.0 μB"}, "−3": {"r²SCAN at the core": "not calculated", "r²SCAN in the perfect crystal": "leaves electrons in a band"}}, "charge_levels": {"about": "Transitions between the charges that count, in eV above the perfect crystal's valence edge, so with no shallow, hydrogen-like ones. HSE06 has only the charges that r²SCAN makes stable in or near its gap, at the core or in the crystal. The core's are given only within the window in which the clean core stays neutral, as judged by the clean array's bands and by opening a bond to trap two carriers.", "r²SCAN": {"crystal's_gap": 0.77, "in_the_perfect_crystal": {"+1/0": 0.68, "0/−1": 0.7}, "window": [0.16, 0.42], "at_the_core": {"+1/0": 0.34}, "binding_eV_with_the_Fermi_level_at_the_window's_ends": [2.05, 2.13]}, "HSE06": {"crystal's_gap": 1.15, "in_the_perfect_crystal": {"+1/−1": 0.95}, "window": [0.19, 0.8], "at_the_core": {"+1/0": 0.58}, "binding_eV_with_the_Fermi_level_at_the_window's_ends": [1.98, 2.2]}}, "by_place": {"about": "r²SCAN's binding at each unlike place that it relaxed, with the charge +1 there and in the perfect crystal.", "columns": ["x from the core's middle (Å)", "y", "the clean site's volume (% over the crystal's)", "nearest atoms", "binding (eV)"], "rows": [[-1.9, -1.3, 2.5, "5 Si at 2.39–2.71 Å", 2.05], [-1.5, 1.1, 2.4, "4 Si at 2.34–2.50 Å", 1.94], [-3.0, -0.8, 4.3, "4 Si at 2.37–2.54 Å", 1.76], [-2.6, 1.0, 6.6, "6 Si at 2.38–2.93 Å", 1.7], [-0.5, -2.4, 1.9, "5 Si at 2.36–2.72 Å", 1.42]]}, "structures_in_r²SCAN": {"about": "Of the main states. Atoms are given in Å from the guest, with z along the line, and at the core y normal to {111}. The crystal's nearest neighbours are 2.36 Å apart. An interstitial's clean site is the six nearest atoms of the clean cell. A Löwdin charge depends on its basis, and suits only a comparison of the two places.", "clean_core": {"period_ang": 3.85, "in_7.70_ang_of_line": {"rings_of_3_4_5_or_7_atoms": {"5": 4, "7": 6}, "atoms_without_their_four_usual_neighbours": {}}, "shortest_and_longest_bonds_ang": {"Si–Si": [2.26, 2.54]}, "least_and_greatest_bond_angle_deg": [86, 133]}, "at_the_core": {"ang_from_the_core's_middle": 2.3, "side": "away from the extra half-plane (stretched)", "clean_site's_Voronoi_volume_percent_over_the_crystal's": 2.5, "electron's_potential_energy_at_the_clean_site_over_the_far_atoms'_eV": -0.19, "nearest_atoms": "5 Si at 2.39–2.71 Å", "host_atoms_that_moved_over_0.3_bonds": 2, "Lowdin_charge_e": 0.67, "moment_added_to_the_cell_muB": 0.0, "charge_correction_eV": 0.05, "atoms": ["Au 0.00 0.00 0.00", "Si -1.15 0.31 -2.08", "Si 0.06 -2.44 -0.25", "Si 1.84 1.03 1.43", "Si -0.72 1.32 2.06", "Si 0.42 2.08 -1.68", "Si 2.32 2.48 -0.32", "Si -3.08 0.39 1.76", "Si 1.73 0.76 -3.12", "Si -2.23 -3.01 -0.23", "Si 3.54 -0.69 1.46", "Si 1.07 -3.34 1.70", "Si -3.45 0.27 -2.07", "Si 0.01 0.18 4.07", "Si -0.12 -0.25 -4.07", "Si 1.07 -3.42 -2.19", "Si -3.26 -2.03 1.70"]}, "in_the_perfect_crystal": {"nearest_atoms": "6 Si at 2.45 Å", "host_atoms_that_moved_over_0.3_bonds": 0, "Lowdin_charge_e": 0.77, "moment_added_to_the_cell_muB": 0.0, "charge_correction_eV": 0.06, "atoms": ["Au 0.00 0.00 0.00", "Si -1.81 -1.28 1.04", "Si 1.81 1.28 -1.04", "Si -0.60 -2.13 -1.04", "Si 0.60 2.13 1.04", "Si 1.81 -1.28 -1.05", "Si -1.81 1.28 1.05", "Si 1.65 -1.17 2.85", "Si -1.65 1.17 -2.85", "Si 1.69 1.21 2.91", "Si -0.57 -1.99 2.92", "Si -1.69 -1.21 -2.92", "Si 0.57 1.99 -2.92", "Si 2.82 -1.99 0.96", "Si -2.82 1.99 -0.96"]}}, "run_times": ["r²SCAN relaxation of the host alone in the dipole's cell, with a search for lower electronic states, in our DFT code (624 atoms): 403 s on 32 vCPUs (AMD EPYC).", "a search of a defect's sites and shapes, with the learned potential PET-MAD, 2 runs (576 to 624 atoms): 388 to 1,158 s each on 16 vCPUs (AMD EPYC, Intel Xeon).", "r²SCAN relaxation of the defect in the dipole's cell, with a search for lower electronic states, in our DFT code, 14 runs (625 atoms): 37 to 64 s each on one H100.", "relaxations with a learned potential, and not DFT, 16 runs (577 to 625 atoms): 4 to 29 s each on one shared H100.", "r²SCAN relaxation of the host after the guest has left, in the dipole's cell, with a search for lower electronic states, in our DFT code, 3 runs (624 atoms): 30 to 34 s each on one H100.", "HSE06 single point of the defect in the dipole's cell, with a search for lower electronic states, in our DFT code, 3 runs (625 atoms): 59 to 67 s each on one H100.", "HSE06 single point of the host alone in the dipole's cell, with a search for lower electronic states, in our DFT code (624 atoms): 51 s on one H200.", "r²SCAN relaxation of carriers that the clean core traps, in the dipole's cell, with a search for lower electronic states, in our DFT code, 2 runs (624 atoms): 420 to 443 s each on 32 vCPUs (AMD EPYC).", "dielectric-dependent r²SCAN hybrid single point of the defect in the dipole's cell, with a search for lower electronic states, in our DFT code (625 atoms): 75 s on one H100.", "dielectric-dependent r²SCAN hybrid single point of the host alone in the dipole's cell, with a search for lower electronic states, in our DFT code (624 atoms): 70 s on one H100.", "r²SCAN relaxation of the host alone in the perfect supercell, with a search for lower electronic states, in our DFT code (576 atoms): 321 s on 32 vCPUs (AMD EPYC).", "r²SCAN relaxation of the defect in the perfect supercell, with a search for lower electronic states, in our DFT code, 14 runs (577 atoms): 32 to 75 s each on one H100.", "HSE06 single point of the defect in the perfect supercell, with a search for lower electronic states, in our DFT code, 3 runs (577 atoms): 52 to 58 s each on one H100.", "HSE06 single point of the host alone in the perfect supercell, with a search for lower electronic states, in our DFT code (576 atoms): 47 s on one H100.", "dielectric-dependent r²SCAN hybrid single point of the defect in the perfect supercell, with a search for lower electronic states, in our DFT code (577 atoms): 65 s on one H100.", "dielectric-dependent r²SCAN hybrid single point of the host alone in the perfect supercell, with a search for lower electronic states, in our DFT code (576 atoms): 56 s on one H200."]}